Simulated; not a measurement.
{"formula": "Na2Ca3Si3O10", "space_group": "C2/c", "property": "lattice thermal conductivity", "of": {"temperature_K": 300}, "method": {"name": "the phonons' Boltzmann equation with three-phonon, four-phonon and isotope scattering, and wave-like tunnelling between branches, on forces from r²SCAN", "program": "The DFT code, phono3py 4.13 and FourPhonon 1.3, with our own scripts for the force constants", "known_error": "In our test of r²SCAN near 300 K on 44 crystals that are bonded in three dimensions, it lay typically 13% above single crystals' measured values and 50% above polycrystals', and one in ten was off by a factor of 2."}, "notes": ["The conductivity is a mean over directions, for the perfect lattice as it is at 0 K, whether or not that survives to this temperature.", "The force constants were fitted to the forces in 70 randomly displaced supercells, with Born charges found by perturbation theory with r²SCAN.", "The strongest bonds set the cubic forces' share, which says little of a loosely held atom.", "The carriers' medians are weighted by the heat that each mode carries, and that of the free path needn't be the product of the other two. These medians follow whichever modes still carry the heat, so more scattering can raise them.", "Branches are counted from the lowest at each wavevector.", "The phonons' mesh has 126 wavevectors, and a listed mode's share of the heat is that of all its equivalent wavevectors together. The modes nearest Γ also stand for the longer waves that the mesh misses, so their shares, and those of the lowest frequencies, depend on the mesh.", "Tunnelling between branches is in the conductivity, and is left out of the shares of the heat and of the medians.", "An element's sites are numbered in the order in which the structure lists them.", "Wavevectors q are in the reciprocal axes of the conventional cell.", "The remaining notes are on the crystal's structure and ground state.", "The gap in r²SCAN is typically 20 to 30% too narrow, by our tests."], "caution": "Some of these results are doubtful; see the notes after them.", "structure": {"cell": {"a": 16.286, "b": 5.134, "c": 11.315, "beta": 93.16}, "sites": [["Na", "8f", 0.0441, 0.232, 0.9656], ["Ca", "4c", 0.25, 0.25, 0], ["Ca", "8f", 0.1519, 0.2363, 0.7074], ["Si", "4e", 0, 0.2042, 0.25], ["Si", "8f", 0.1512, 0.312, 0.3964], ["O", "8f", 0.043, 0.0366, 0.1507], ["O", "8f", 0.0677, 0.4146, 0.314], ["O", "8f", 0.1413, 0.4392, 0.5261], ["O", "8f", 0.1554, -0.0004, 0.3909], ["O", "8f", 0.227, 0.4635, 0.3375]], "relaxed_in": "r²SCAN", "starting_structure": "a measured one from the Crystallography Open Database"}, "values": {"conductivity_W_per_m_K": 4.2, "conductivity_by_axis_W_per_m_K": null, "principal_conductivities_W_per_m_K": null, "isotopically_pure_conductivity_W_per_m_K": 4.2, "conductivity_in_100_nm_grains_W_per_m_K": 3.1, "frequency_below_which_heat_is_carried_in_100_nm_grains_cm-1": {"50%": 81, "90%": 218}, "percent_of_heat_by_the_lowest_three_branches_in_100_nm_grains": 56, "lattice_thermal_diffusivity_mm2_per_s": 1.9, "isochoric_heat_capacity_MJ_per_m3_K": 2.24, "heat_carriers": {"median_free_path_nm": 33, "median_speed_km_per_s": 3.8, "median_lifetime_ps": 8.0, "percent_of_heat_capacity_that_carries_half_the_heat": 0.53}, "frequency_below_which_heat_is_carried_cm-1": {"50%": 67, "90%": 178}, "percent_of_heat_by_frequency_cm-1": {"0 to 50": 34, "50 to 100": 42, "100 to 150": 11, "150 to 200": 5, "200 to 250": 2, "250 to 300": 1, "over 300": 4}, "percent_of_heat_by_branch": {"1": 25, "2": 19, "3": 23, "4": 5, "5": 6, "6": 2, "7 to 108": 20}, "modes_that_carry_the_most_heat": [{"branch": 3, "at": "q = (1/3, 0, 0)", "equivalent_wavevectors": 2, "frequency_cm-1": 48, "speed_km_per_s": 7.7, "lifetime_ps": 26, "percent_of_heat": 7.8}, {"branch": 1, "at": "q = (0, 0, 1/3)", "equivalent_wavevectors": 2, "frequency_cm-1": 40, "speed_km_per_s": 4.1, "lifetime_ps": 36, "percent_of_heat": 5.4}, {"branch": 1, "at": "q = (1/3, 0, 0)", "equivalent_wavevectors": 2, "frequency_cm-1": 23, "speed_km_per_s": 3.8, "lifetime_ps": 52, "percent_of_heat": 3.7}, {"branch": 3, "at": "q = (0, 0, 1/3)", "equivalent_wavevectors": 2, "frequency_cm-1": 68, "speed_km_per_s": 6.3, "lifetime_ps": 10, "percent_of_heat": 3.6}, {"branch": 2, "at": "q = (1/3, 1/7, 0)", "equivalent_wavevectors": 4, "frequency_cm-1": 51, "speed_km_per_s": 4.2, "lifetime_ps": 16, "percent_of_heat": 3.4}, {"branch": 3, "at": "q = (0, 1/7, 0)", "equivalent_wavevectors": 2, "frequency_cm-1": 65, "speed_km_per_s": 6.8, "lifetime_ps": 8.5, "percent_of_heat": 3.0}, {"branch": 2, "at": "q = (0, 1/7, 1/3)", "equivalent_wavevectors": 4, "frequency_cm-1": 57, "speed_km_per_s": 4.0, "lifetime_ps": 11, "percent_of_heat": 2.3}, {"branch": 5, "at": "q = (1/3, 0, 1/3)", "equivalent_wavevectors": 2, "frequency_cm-1": 99, "speed_km_per_s": 7.1, "lifetime_ps": 7.3, "percent_of_heat": 2.3}], "heat_capacity_weighted_anharmonic_linewidth_percent_of_frequency": 2.0, "cubic_forces_at_classical_thermal_displacements_percent_of_harmonic": 14, "four_phonon_percent_of_heat_carrying_phonons_scattering": 7, "tunnelling_percent_of_conductivity": 15}, "ground_state": {"method": "r²SCAN", "program": "dft", "energy_above_hull_meV_per_atom": 0, "magnetic_order": "none"}, "notes_on_the_results": {"notes": ["The direction of the lowest principal value lies 36° from a.", "The values by direction aren't settled, since the mesh of phonons is too coarse for them.", "The conductivity would be 7% higher without four-phonon scattering, and unchanged in the relaxation-time approximation.", "Our own correction for the longest sound waves, which phono3py's mesh samples poorly, gives 17% of the conductivity.", "The grains' walls are taken to scatter every phonon. The conductivity in grains includes 0.62 W/(m K) of tunnelling, which was calculated again with the walls' scattering added to the modes' widths.", "Tunnelling isn't calculated again for the mean values without four-phonon scattering and with one isotope of each element, but is held at 0.62 W/(m K).", "By the fitted force constants, the lowest optical mode at Γ is 97 cm⁻¹, moving the atoms mostly along a, with 46% of its kinetic energy on O (22% on O2 and 11% on O5), 29% on Ca (29% on Ca2) and 20% on Si (12% on Si1); and the lowest mode of the waves that double the cell, at the zone-boundary point q = (1, 0, 0), is 45 cm⁻¹, with 44% of its kinetic energy on Ca (26% on Ca1 and 18% on Ca2), 33% on O (11% on O3 and 10% on O5), 12% on Si (12% on Si2) and 11% on Na. A mode can be low because its atoms are heavy, so these shares needn't show which atom is held most loosely.", "A separate calculation of its harmonic spectrum, by frozen waves, found no imaginary mode at its own wavevectors."]}, "run_times": {"this_property": ["Drawing of randomly displaced supercells: 5 s on 4 vCPUs (Intel Xeon).", "r²SCAN single point, 74 runs: from 7 s (108 atoms, 3 k-points) to 92 s (180 atoms, 4 k-points) on 16 vCPUs, summing to 36 min.", "r²SCAN DFPT permittivity and Born charges with their ground state (36 atoms, 24 k-points, further k-points of its own for the field's response): 36 s on 16 vCPUs (Intel Xeon).", "phono3py and FourPhonon, phonon Boltzmann transport with three-phonon scattering and randomly sampled four-phonon processes, after a fit of force constants to given forces (36 atoms, 126 three-phonon q-points): 9.1 min on 16 vCPUs (AMD EPYC).", "Together these used 12 vCPU-hours."]}}